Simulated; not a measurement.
{"formula": "SrIn2S4", "space_group": "Fddd", "property": "refractive index and optical absorption", "method": {"name": "r²SCAN+rVV10 by independent particles, moved to HSE06's gap, without excitons, local fields, phonons or spin–orbit coupling", "program": "dft", "known_error": "In our tests on 54 crystals with direct gaps over 1.2 eV, it missed the refractive index measured below the gap by 3% on average, while Abbe numbers were about a quarter too high, and absorption near the edge was often only half the measured."}, "notes": ["The onsets share the error of HSE06's gap. In our tests on 150 semiconductors to which it gave 1 to 4 eV, HSE06 missed the measured gap by 0.3 eV on average, and was up to about 1 eV too narrow in ionic ones.", "The remaining notes are on the crystal's structure and ground state.", "The gap in r²SCAN+rVV10 is typically 20 to 30% too narrow, by our tests."], "structure": {"origin_choice": 2, "cell": {"a": 13.066, "b": 20.901, "c": 21.098}, "sites": [["Sr", "8a", 0.125, 0.125, 0.125], ["Sr", "8b", 0.125, 0.125, 0.625], ["Sr", "16f", 0.125, 0.3717, 0.125], ["In", "32h", 0.0911, 0, 0.9464], ["In", "32h", 0.1242, 0.2507, 0.488], ["S", "32h", -0.0011, 0.0895, 0.9997], ["S", "32h", 0.006, 0.0016, 0.1565], ["S", "32h", 0.0014, 0.0888, 0.5], ["S", "32h", 0.0182, -0.0014, 0.6628]], "relaxed_in": "r²SCAN+rVV10", "starting_structure": "a measured one from the Crystallography Open Database"}, "values": {"refractive_index_at_long_wavelengths": 2.29, "electronic_permittivity": 5.24, "refractive_index_at_589_nm": 2.4, "refractive_index_at_589_nm_by_polarisation": {"along a": 2.53, "along b": 2.33, "along c": 2.36}, "birefringence_at_long_wavelengths": 0.167, "birefringence_at_589_nm": 0.198, "abbe_number": 15, "onset_of_direct_absorption_at_1_per_μm_eV": 3.32, "onset_above_band_gap_eV": 0.11, "onset_of_direct_absorption_at_10_per_μm_eV": 3.95, "direct_absorption_at_589_nm_per_μm": 0, "efficiency_of_an_ideal_solar_cell_0.5_μm_thick_by_direct_absorption_percent": 2.2}, "ground_state": {"method": "r²SCAN+rVV10", "program": "dft", "energy_above_hull_meV_per_atom": 0, "magnetic_order": "none"}, "notes_on_the_results": {"notes": ["Every transition is moved up by 0.58 eV, which makes the least direct gap 3.25 eV, as in HSE06. The band gap in HSE06 is 3.22 eV, and without phonons nothing is absorbed between the two.", "The transition across r²SCAN+rVV10's least direct gap, at Γ, is allowed: its Kane energy 2|p|²/m is 2.11 eV, as a mean over polarisations (0.00 along a, 6.3 along b and 0.00 along c). Another strong transition lies only 0.09 eV higher, and isn't counted.", "Some polarisation reaches 1 per μm at 3.26 eV, and at 3.36 eV all of them do, a spread of 0.10 eV. By axis, it is first reached at 3.34 eV along a, 3.26 eV along b and 3.36 eV along c.", "Up to 10 eV, the mean ε₂, smoothed, has peaks of 7.7 at 5.1 eV and 8.6 at 7.3 eV."]}, "run_times": {"this_property": ["HSE06 single point with band energies (56 atoms, 4 k-points, bands at 4 k-points): 1.8 min on 32 vCPUs (AMD EPYC).", "r²SCAN+rVV10 single point with independent-particle optics, 2 runs (56 atoms, 16 k-points): 79 s (1 k-point for the optics, 152 empty bands) and 37 min (299 empty bands) on 16 vCPUs (AMD EPYC).", "Together these used 11 vCPU-hours."]}}